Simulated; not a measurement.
{"series": "Loss of Cl from SiClₙMe₄₋ₙ as a radical, in the gas", "what_changes": "the number of Cl ligands, n", "about": "These values are gathered from the members' own records, and the series may have further members that aren't given here. A pair of members is compared in the methods that have both. The methods disagree on it if two put it in opposite orders, each by more than any stated margin, and it's otherwise too close to tell if one is within that margin. Signs are counted likewise. A percentage is null where the mean size is within the margin. Agreement between methods doesn't show that they're right.", "quantities": [{"quantity": "the reaction's enthalpy at 298 K, in kJ/mol", "methods_and_checks": ["Single points, in Gaussian bases, on PBE0-D3(BJ) structures, with shared vibrational and spin–orbit terms. CCSD(T) is in a triple-zeta basis, with MP2's correction to quadruple zeta. A member may never have been made. The check that follows covers only the members that are marked as within it. On 36 measured main-group bond enthalpies (nearly all to H, halogens or alkyls, and none of them to Ga or In), ωB97M-V is off by a mean of 10 kJ/mol (3.1%), and passes the marks that were set beforehand."], "members": [{"member": "SiMe3Cl", "note": "It's within the check.", "ωB97M-V": 501.9, "PBE0-D3(BJ)": 481.5, "r²SCAN-D4": 481.4, "ωB97M(2)": 495.1, "CCSD(T)": 486.7}, {"member": "SiMe2Cl2", "note": "It's within the check.", "ωB97M-V": 489.6, "PBE0-D3(BJ)": 469.9, "r²SCAN-D4": 469.6, "ωB97M(2)": 483.8, "CCSD(T)": 476.1}, {"member": "SiMeCl3", "note": "It's within the check.", "ωB97M-V": 475.6, "PBE0-D3(BJ)": 456.6, "r²SCAN-D4": 455.7, "ωB97M(2)": 470.9, "CCSD(T)": 464.1}, {"member": "SiCl4", "note": "It's within the check.", "ωB97M-V": 462.3, "PBE0-D3(BJ)": 443.7, "r²SCAN-D4": 441.7, "ωB97M(2)": 458.3, "CCSD(T)": 452.2}], "agreement": {"margin": 4.0, "all methods": {"on_each_member's_sign": {"agree": 4, "disagree": 0}, "on_each_pair's_order": {"agree": 6, "disagree": 0}}, "PBE0-D3(BJ) against ωB97M-V": {"on_each_member's_sign": {"agree": 4, "disagree": 0}, "on_each_pair's_order": {"agree": 6, "disagree": 0}, "mean_difference": -19.4, "mean_absolute_difference_as_percent_of_the_mean_size": 4.0, "mean_absolute_difference_in_changes_between_members_as_percent_of_their_mean_size": 4.6}, "r²SCAN-D4 against ωB97M-V": {"on_each_member's_sign": {"agree": 4, "disagree": 0}, "on_each_pair's_order": {"agree": 6, "disagree": 0}, "mean_difference": -20.3, "mean_absolute_difference_as_percent_of_the_mean_size": 4.2, "mean_absolute_difference_in_changes_between_members_as_percent_of_their_mean_size": 2.0}, "ωB97M(2) against ωB97M-V": {"on_each_member's_sign": {"agree": 4, "disagree": 0}, "on_each_pair's_order": {"agree": 6, "disagree": 0}, "mean_difference": -5.33, "mean_absolute_difference_as_percent_of_the_mean_size": 1.1, "mean_absolute_difference_in_changes_between_members_as_percent_of_their_mean_size": 7.2}, "CCSD(T) against ωB97M-V": {"on_each_member's_sign": {"agree": 4, "disagree": 0}, "on_each_pair's_order": {"agree": 6, "disagree": 0}, "mean_difference": -12.6, "mean_absolute_difference_as_percent_of_the_mean_size": 2.6, "mean_absolute_difference_in_changes_between_members_as_percent_of_their_mean_size": 13.0}}}, {"quantity": "the length of the bond that breaks, in Å", "methods_and_checks": ["Relaxed in PBE0-D3(BJ), in the DFT code. On 33 measured gas-phase bond lengths, PBE0-D3(BJ) is off by a mean of 0.009 Å (0.5%), and passes the marks that were set beforehand."], "members": [{"member": "SiMe3Cl", "PBE0-D3(BJ)": 2.082}, {"member": "SiMe2Cl2", "PBE0-D3(BJ)": 2.06}, {"member": "SiMeCl3", "PBE0-D3(BJ)": 2.04}, {"member": "SiCl4", "PBE0-D3(BJ)": 2.022}]}]}